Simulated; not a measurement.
{"formula": "Sc4Ni2Sn5", "space_group": "P2/m", "property": "electric field gradients and quadrupole couplings", "method": {"name": "r²SCAN", "program": "our DFT code", "known_error": "In our tests on 74 crystals, 83 quadrupole couplings of various elements lay typically 10% from the measured ones, and within 25% four times in five, though small ones can be far off."}, "notes": ["The gradients are for atoms at rest. Vzz is the tensor's principal value of largest size. A coupling is the size of eQVzz/h, for the isotope's tabulated quadrupole moment Q (Stone, IAEA, INDC(NDS)-0833, 2021). A site's number counts its element's sites in the structure's order.", "Spin–orbit coupling is left out, which can move the gradients at and beside Sn. In our tests it moved some heavy elements' by next to nothing, and Bi's in Bi₂Se₃ by over half.", "The gradient at Ni is less sure than the known error says. In our repeats of gradients over 0.3 × 10²¹ V/m² that passed our other checks, our DFT code's and VASP's sizes differed by over a quarter at 17 of 48 sites of Ni and 12 of 44 of Ir, against 4% of all others."], "caution": "Some of these results are doubtful; see the notes after them.", "structure": {"cell": {"a": 7.402, "b": 3.374, "c": 9.067, "beta": 93.13}, "sites": [["Sc", "2m", 0.2974, 0, 0.5684], ["Sc", "2m", 0.2971, 0, 0.1504], ["Ni", "2n", 0.4208, 0.5, 0.3695], ["Sn", "1b", 0, 0.5, 0], ["Sn", "2n", 0.0491, 0.5, 0.3384], ["Sn", "2n", 0.3646, 0.5, 0.8579]], "relaxed_in": "r²SCAN", "starting_structure": "a calculated one from the Alexandria database"}, "values": {"sites": {"Sc1": {"Vzz_1e21_V_per_m2": 1.7, "asymmetry": 0.61, "Vzz_axis": "at 62° to its shortest bond (to Ni)", "isotope": "45Sc", "quadrupole_coupling_size_MHz": 9.05, "highest_NQR_line_MHz": 1.86}, "Sc2": {"Vzz_1e21_V_per_m2": 1.89, "asymmetry": 0.49, "Vzz_axis": "at 79° to its shortest bond (to Ni)", "isotope": "45Sc", "quadrupole_coupling_size_MHz": 10.1, "highest_NQR_line_MHz": 2.11}, "Ni": {"Vzz_1e21_V_per_m2": -3.94, "asymmetry": 0.81, "isotope": "61Ni", "quadrupole_coupling_size_MHz": 15.4, "highest_NQR_line_MHz": 8.52}, "Sn1": {"Vzz_1e21_V_per_m2": 18.1, "asymmetry": 0.75}, "Sn2": {"Vzz_1e21_V_per_m2": -14.2, "asymmetry": 0.29}, "Sn3": {"Vzz_1e21_V_per_m2": -11.9, "asymmetry": 0.18}}}, "ground_state": {"method": "r²SCAN", "program": "our DFT code", "energy_above_hull_meV_per_atom": 72, "magnetic_order": "none"}, "notes_on_the_results": {"notes": ["At Ni, Sn1, Sn2 and Sn3, a coarser mesh of k-points may change the gradient by up to a quarter, or by 0.04 × 10²¹ V/m² where it is small.", "Where the asymmetry is near 1, Vzz's sign and axis say little."]}, "run_times": {"this_property": ["Our DFT code, r²SCAN single point with electric field gradients, 2 runs (11 atoms): 18 s (400 k-points) and 29 s (840 k-points) on 16 vCPUs (AMD EPYC)."]}}